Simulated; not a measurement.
{"formula": "Ti5IrPd4", "space_group": "P4/mmm", "property": "orbital make-up of the electronic states", "method": {"name": "r²SCAN, with Löwdin's projections of the states", "program": "our DFT code", "known_error": "In our tests on 61 crystals, our DFT code and VASP agreed within 0.05 eV on a centre and 1 point on a share nine times in ten, but another choice of orbitals often changes a share by 10 to 60% of itself, and typically moves a centre by 0.1 eV, or by 0.3 for an early metal's d and 0.7 for a metal's p."}, "notes": ["Our DFT code projects the states on free atoms' orbitals, made orthogonal by Löwdin's method, and our own script averages over energy, so counts and shares are approximate.", "A shell's centre is the mean energy of the middle 80% of its filled states, over all its element's atoms, and its marks are the means around their 10% and 90% points. Its count includes its share of the bonds, so a formally empty shell has one too.", "Energies are from the Fermi level, and states are counted down to −12 eV, or −17 for Ti 3d. A shell may have gaps between its marks, so its centre is a mean and needn't be a level. Weight in a distant band can pull a mark far out, and the centre too.", "Densities of states are of both spins, and are converged to about 5%, except beside narrow peaks and in dips. Those at the Fermi level are averaged over about 0.1 eV, so beside a steep edge they take in its tail.", "The rest of the states lies in shells that aren't named, such as most elements' outer s, or in no orbital, as between the atoms. Most metals' empty p shells aren't projected on, so their neighbours' counts and shares take in part of that weight.", "These states are calculated without spin–orbit coupling, which would split Ir 5d.", "The remaining notes are on the crystal's structure and ground state.", "r²SCAN can give a metal moments that are too large, or that the real one lacks, and can choose the wrong order."], "caution": "The crystal's structure or ground state is in some doubt; see the notes after the results.", "structure": {"cell": {"a": 2.853, "c": 18.879}, "sites": [["Ti", "1a", 0, 0, 0], ["Ti", "2g", 0, 0, 0.2021], ["Ti", "2g", 0, 0, 0.4063], ["Ir", "1d", 0.5, 0.5, 0.5], ["Pd", "2h", 0.5, 0.5, 0.1015], ["Pd", "2h", 0.5, 0.5, 0.3035]], "relaxed_in": "r²SCAN", "starting_structure": "a calculated one from the Alexandria database"}, "values": {"filled_shells": {"Ti 3d": {"electrons_per_atom": 2.8, "centre_eV": -1.95, "lower_mark_eV": -4.8, "upper_mark_eV": -0.2}, "Ir 5d": {"electrons_per_atom": 7.9, "centre_eV": -3.56, "lower_mark_eV": -5.3, "upper_mark_eV": -1.7}, "Pd 4d": {"electrons_per_atom": 9.2, "centre_eV": -3.82, "lower_mark_eV": -5.0, "upper_mark_eV": -2.3}}, "states_at_the_fermi_level_per_eV_per_atom": 0.85, "mean_states_per_eV_per_atom_in_ranges_from_the_fermi_level": {"−1.5 to 0 eV": 0.77, "−0.3 to 0 eV": 0.92, "0 to 0.3 eV": 0.79, "0 to 1.5 eV": 1.05}, "shares_at_the_fermi_level_percent": {"Ti 3d": 71, "Pd 4d": 12, "Ir 5d": 3, "the rest": 14}, "states_at_the_fermi_level_per_eV_per_atom_of_its_element": {"Ti 3d": 1.2, "Ir 5d": 0.27, "Pd 4d": 0.25}}, "ground_state": {"method": "r²SCAN", "program": "our DFT code", "energy_above_hull_meV_per_atom": 27, "magnetic_order": "antiferromagnetic", "kind_of_order_is_decided_in_this_method": false}, "notes_on_the_results": {"notes": ["Within 1.5 eV of the Fermi level the density of states, per eV and atom and averaged over about 0.1 eV, is highest (1.31) at +1.05 eV. Within 1.5 eV of the Fermi level it is lowest (0.54) at the lower end of that range.", "The remaining notes are on the crystal's structure and ground state.", "The magnetic order is undecided, since the lowest states are too close to rank with confidence."]}, "run_times": {"this_property": ["Our DFT code, r²SCAN single point with density of states (20 atoms, 432 k-points, 1,587-point k-mesh for the density of states, spin-polarised): 3.1 min on 16 vCPUs (Intel Xeon)."]}}